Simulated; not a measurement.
{"formula": "La3MgRh", "space_group": "C2/m", "property": "Bader charges", "method": {"name": "r²SCAN, with Bader's analysis of the density", "program": "our DFT code", "known_error": "In our tests on over 100 crystals, our DFT code's and VASP's mean charges of an element differed by 0.01 e in the median, and by about 0.3 e at most, in perchlorates, where our DFT code's match a calculation with all the electrons."}, "notes": ["Sites are numbered by element in the order of the structure's list, and are given only where an element's atoms differ by 0.05 e or more.", "A Bader charge is not an oxidation state: in a salt it's usually smaller, and in an alloy it also counts how the atoms share the space.", "Our own script averages the atoms' charges, and gives any maximum of the density on a bond between two like atoms of a non-metal or metalloid to those atoms.", "Electrons between the atoms, as in an electride, count as an atom's unless the density has a maximum there."], "structure": {"cell": {"a": 10.655, "b": 7.122, "c": 9.422, "beta": 122.74}, "sites": [["La", "4i", 0.0833, 0, 0.7561], ["La", "4i", 0.3079, 0, 0.2058], ["La", "4i", 0.2974, 0, 0.5841], ["Mg", "4g", 0, 0.2938, 0], ["Rh", "4h", 0, 0.2831, 0.5]], "relaxed_in": "r²SCAN", "starting_structure": "a calculated one from the Alexandria database"}, "values": {"mean_charges_e": {"La": 0.84, "Mg": -0.71, "Rh": -1.8}, "charges_of_unlike_sites_e": {"La1": 0.77, "La2": 0.79, "La3": 0.96}, "mean_basin_volumes_Å3": {"La": 29.5, "Mg": 33.1, "Rh": 28.8}}, "ground_state": {"method": "r²SCAN", "program": "our DFT code", "energy_above_hull_meV_per_atom": 57, "magnetic_order": "none"}, "run_times": {"this_property": ["Our DFT code, r²SCAN single point with Bader charges (10 atoms, 320 k-points): 16 s on 16 vCPUs (AMD EPYC)."]}}